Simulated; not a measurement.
{"formula": "NaSi", "space_group": "C2/c", "property": "relaxed structure and formation energy", "method": {"name": "r²SCAN", "program": "dft", "known_error": "On alloys and other crystals with few anions or none in our tests, it missed measured formation enthalpies by 0.05 eV per atom and volumes by 1.5% on average. Its competing phases and elements may have used one too. Put on one zero, their energies agreed within 0.13 meV per atom in nine of ten, but about one magnetic run in fifty ended in another state."}, "notes": ["The hull is built from a list of measured and predicted phases of these elements, in the same method. Most of those were relaxed by a learned potential and then loosely by DFT, which in a few left the potential's cell as it was.", "A label such as Na1 counts that element's sites, in the structure's order.", "The formation energy is relative to bcc Na and diamond Si.", "The gap in r²SCAN is typically 20 to 30% too narrow, by our tests."], "caution": "Some of these results are doubtful; see the notes after them.", "structure": {"cell": {"a": 12.094, "b": 6.429, "c": 11.061, "beta": 118.25}, "sites": [["Na", "8f", 0.1455, 0.1643, 0.1439], ["Na", "8f", 0.1348, 0.4093, 0.4563], ["Si", "8f", 0.0644, 0.3027, 0.6912], ["Si", "8f", 0.0951, 0.0444, 0.8583]], "relaxed_in": "r²SCAN", "before_relaxation": {"source": "a calculated one from the Materials Project", "space_group": "C2/c", "cell": {"a": 10.784, "b": 6.582, "c": 10.865, "beta": 110.05}, "sites": [["Na", "8f", 0.1169, 0.2323, 0.1129], ["Na", "8f", 0.1711, 0.4142, 0.4047], ["Si", "8f", 0.0672, 0.2982, 0.6723], ["Si", "8f", 0.105, 0.0483, 0.841]]}}, "values": {"formation_energy_eV_per_atom": -0.069, "energy_above_hull_meV_per_atom": 0, "cohesive_energy_eV_per_atom": 2.94, "band_gap_eV": 1.49, "gap_is_direct": false, "least_direct_gap_eV": 1.6, "density_g_per_cm3": 1.79, "volume_Å3_per_atom": 23.67, "magnetic_order": "none", "dimensions_of_bonding": 3, "is_polar": false, "nearest_neighbours_Å": {"Si–Si": 2.38, "Na–Si": 2.86}, "neighbours": {"Na1": "8 Si at 3.02 to 3.67 Å and 8 Na at 3.40 to 4.08 Å", "Na2": "5 Si at 2.86 to 3.22 Å and 7 Na at 3.22 to 3.99 Å [1 more Si at 3.64 Å]", "Si1": "3 Si (1 at 2.38, 1 at 2.40 and 1 at 2.46 Å) and 7 Na at 2.86 to 3.67 Å", "Si2": "3 Si (1 at 2.38, 1 at 2.40 and 1 at 2.41 Å) and 7 Na (5 at 3.02 to 3.19 and 2 at 3.64 to 3.66 Å) [1 more Na at 4.38 Å]"}, "lowest_mixture_of_other_formulas": [{"formula": "Na2Si", "space_group": "R-3m", "share_of_atoms": 0.75, "formation_energy_eV_per_atom": -0.009, "structure_is_by_analogy": true}, {"formula": "Si", "share_of_atoms": 0.25}], "energy_above_that_mixture_meV_per_atom": -62}, "measured": ["Measured at an unlisted temperature: a = 12.154 Å, b = 6.545 Å, c = 11.132 Å and β = 118.90° (Goebel et al., Zeitschrift für Kristallographie - New Crystal Structures 223, 187, 2008; COD 8102990). The relaxed volume is 2.3% smaller. In the measured cell, the relaxed fractional coordinates put every atom within 0.08 Å of its measured place.", "The measured bulk modulus is 24 ± 1 GPa, from the equation of state (quoted by Courac et al., Inorganic Chemistry, 2019).", "The measured highest Raman-active phonon that isn't an LO mode is 480 cm⁻¹, at room temperature, by Raman spectroscopy, on a powder (Quesada Cabrera et al., Journal of Solid State Chemistry, 2009).", "Measured: volume 24.23 Å³/atom (293 K, diffraction)."], "notes_on_the_results": {"notes": ["DFT reaches this structure both by itself and after a learned potential has taken the relaxation's first steps. No distortion of lower symmetry was looked for, except any that an order of spins or orbitals brings, so the crystal may be unstable against one.", "The crystal's relaxation moved far from the starting structure.", "Another structure of this formula, one built by analogy with a form of NaGe, in space group P2_1/c, is level with the crystal, and has nearly the same volume.", "No moments survive from a start with parallel spins.", "The band gap is indirect, from a point near k = (0.25, 0.5, −0.25) to a point near k = (0, 0.11, 0). The least direct gap lies at a point near k = (0.56, 0.51, −0.34). Here k is in the reciprocal axes of the conventional cell."]}, "run_times": {"relaxation_and_ground_state": ["The learned potential PET-MAD, first guess at the structure, which DFT may not use (16 atoms): 10 s on 4 vCPUs (Intel Xeon).", "r²SCAN single point, 2 runs (16 atoms, spin-polarised): 16 s (24 k-points) and 16 s (30 k-points) on 4 vCPUs (AMD EPYC).", "r²SCAN single point (16 atoms, 108 k-points): 9 s on 16 vCPUs (AMD EPYC).", "r²SCAN relaxation, 2 runs (16 atoms, 24 k-points): 9 s (7 steps) and 10 s (8 steps) on 16 vCPUs (AMD EPYC).", "r²SCAN relaxation (16 atoms, 18 k-points, 2 steps): 9 s on 4 vCPUs (AMD EPYC).", "r²SCAN single point with band energies, 3 runs (16 atoms, 24 k-points): from 10 s (bands at 66 k-points) to 11 s (bands at 85 k-points) on 16 vCPUs (AMD EPYC), summing to 32 s.", "r²SCAN single point with band energies, 2 runs (16 atoms, 24 k-points, bands at 17 k-points): 11 s each on 4 vCPUs (AMD EPYC).", "Together these used 21 vCPU-minutes."]}}